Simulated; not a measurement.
{"step": "CoCl* + H* → Co* + HCl*", "face": "Co(0001)", "about": "Part of a network of reactions for the thermal atomic layer deposition of Co on itself. The slab was cut from the crystal at rev-vdW-DF2's lattice (a = 2.478, c = 4.003 Å), and is 6.0 Å thick, with its lowest 50% of atoms held. It's a magnet in rev-vdW-DF2, with up to 1.7 μB on an atom, and the learned potentials that proposed its structures take no spin. In rev-vdW-DF2's tests of this slab with Cl, CO and an adatom, a finer k-mesh than the energies' moved an energy of adsorption by up to 0.02 eV (1.2%), a wider cell (where the site was the same) by 0.01 eV (0.7%), and more held layers by 0.02 eV (0.9%), where the percentages are of those energies' mean size. r²SCAN+rVV10 makes the clean slab a stronger magnet than rev-vdW-DF2 does (1.80 μB an atom against 1.67), and can stand apart on it: counted from CH₄ and H₂, it puts a C atom 0.67 eV higher, against at most 0.13 on the pure metals without spin.", "method": "Plane-wave PAW DFT in our DFT code. rev-vdW-DF2 made the structures and vibrations, from starts that learned potentials proposed, and r²SCAN+rVV10, optB88-vdW and RPBE are single points on those structures. optB88-vdW is close kin to rev-vdW-DF2, so their agreement shows little, and RPBE has no dispersion, so it binds large fragments too weakly. A star marks what is adsorbed. Each fragment is alone in its cell on a clean face, where a film that grows is crowded and rough. Energies are electronic, with no zero-point energy unless they say so. The slab is Co64, with its lowest 32 atoms held, in a cell of 0.85 nm² by 22.5 Å, with a dipole correction. Its k-mesh is 2×2 shifted for structures and 3×3 shifted for energies, which are extrapolated from a Gaussian smearing of 0.2 eV. Each energy had a search for lower electronic states. rev-vdW-DF2's also tested for a magnet, and the other methods have spin only where it found one. Wavenumbers are with the slab held still, so by the reduced mass the stretch of a bond to one of its atoms is too low, by up to about half where that atom is much the lighter. Reactants and products are each at their lowest found, and apart, from runs that aren't among those timed here. Atoms count as bonded within 1.22 times the sum of their covalent radii plus 0.1 Å, and hollows of different stacking aren't told apart.", "search": "The learned potential PET-MAD began 36 scans and 80 guesses with the bonds half made, and refined the lowest. Another learned potential climbed from 32 copies of the lowest tops. DFT tried 1 of the lowest paths, and a lower one may exist. Moves between sites and conformers are taken to be faster than the step. One calculator jumped between all these structures, which is the likely cause of any warning on its trajectory's energy.", "known_errors": ["Against 15 barriers of small molecules on Ru, Rh, Ir and NiAl, derived from measurements (three are those of functionals that match molecular beams, one of them RPBE), the mean absolute error was 0.41 eV (46% of the mean size) in rev-vdW-DF2, 0.50 (55%) in r²SCAN+rVV10, 0.35 (39%) in optB88-vdW and 0.16 (18%) in RPBE. On average rev-vdW-DF2 put the 7 from the gas 0.56 eV (77%) too low, the 5 splittings on the surface 0.29 eV (31%) too low and the 3 recombinations 0.28 eV (22%) too high. In rev-vdW-DF2, 29 differences between them of over 0.2 eV (0.87 on average) were 58% off, and 86% had the right sign. So rev-vdW-DF2 missed our pass mark (0.2 eV and 25%, with differences under 50% off and 85% right in sign). RPBE met it. Trends between faces are barely tested. No measured case had a halogen, a precursor or a large ligand, or was on Mo or a silicide.", "In all 26 whole reactions that were checked against tabulated enthalpies (of metal halides, carbonyls and RuO₄), all four methods put the way from the gaseous precursor to the film too far uphill, by a mean 1.6 to 1.9 eV a molecule (47% to 57% of the mean size). Their spread doesn't show this error, and how it's shared among the steps is unknown.", "A random 162 steps were searched again on PET-MAD alone, about three times as hard and from another seed. In rev-vdW-DF2 its top was over 0.1 eV lower (about 14% of a typical barrier) in 24, and that much higher in 11. Only 10 of the lower ones were converged saddles that lead to the products, and those were at most 0.5 eV lower.", "As a test of the program alone, VASP made r²SCAN+rVV10 single points on the same structures for 1099 steps of smaller fragments without spin. Its barriers differed from our DFT code's by a mean 0.004 eV (0.6% of their mean size), and by at most 0.03."], "outcome": "On the lowest proposed path DFT found no saddle, and its products relaxed straight back to the reactants. The path may rise further, so the barrier is a lower bound for it. The top is no stationary point: DFT relaxed it with its reacting coordinates held where PET-MAD's path was highest, and with springs on any other bond within the adsorbate that was about to part.", "reaction_energy_eV": {"rev-vdW-DF2": 1.69, "r²SCAN+rVV10": 1.93, "optB88-vdW": 1.68, "RPBE": 1.79, "range": "0.25 eV, 14% of their mean size (0.25 eV without RPBE)", "signs": "agree"}, "in_rev-vdW-DF2": {"apart": {"CoCl*": "Co to 3 Co", "H*": "H to 3 Co", "Co*": "Co to 3 Co", "HCl*": "Cl to 1 Co"}, "along_the_path": {"before": {"eV_against_the_top_on_the_structures_mesh": -1.7, "parting_Co1–Cl2_Å": 2.09, "forming_Cl2–H3_Å": 4.21, "bonded": "Co to 3 Co; H to 3 Co"}, "top": {"eV_against_the_top_on_the_structures_mesh": 0.0, "parting_Co1–Cl2_Å": 4.07, "forming_Cl2–H3_Å": 1.28, "bonded": "Co to 3 Co"}}, "at_the_top": {"bonds_to_the_slab_Å": {"Co1–Co(s)": [2.25, 2.26, 2.26]}, "own_bonds_Å": {"Cl2–H3": 1.28}, "bader_charge_e": 0.04, "bader_charges_e": {"Co1": 0.08, "Cl2": -0.29, "H3": 0.26}, "work_function_eV": {"clean": 5.21, "with_it": 4.28}, "d_band_centre_of_the_bonded_atoms_when_clean_eV": -1.39, "moment_of_the_cell_μB": {"clean": 106.89, "with_it": 108.91}, "largest_move_of_a_slab_atom_Å": 0.06, "wavenumbers_cm-1": "242i 216i 11i 15 42 98 101 231 2883", "structure_Å": "Co1 0.00 0.00 1.73; Cl2 -0.76 3.61 3.44; H3 -0.50 3.85 4.67; Co(s) 1.29 0.73 0.03; Co(s) 0.01 -1.49 0.03; Co(s) -1.27 0.73 0.02"}}, "run_times": ["a search for a fragment's poses with the learned potential PET-MAD (66 atoms): 84 s on 16 vCPUs (AMD EPYC).", "a search for a step's saddles with the learned potential PET-MAD (67 atoms): 1,391 s on 16 vCPUs (AMD EPYC).", "rev-vdW-DF2 search for a saddle and its ends in our DFT code, with the learned potential PET-MAD choosing the steps (67 atoms): 2,791 s on 16 vCPUs (Intel Xeon).", "rev-vdW-DF2 relaxation of a slab in our DFT code (64 atoms): 82 s on 16 vCPUs (Intel Xeon).", "rev-vdW-DF2 single point on a slab in our DFT code, with a search for lower electronic states, 3 runs (64 to 67 atoms): 129 to 294 s each on 16 vCPUs (AMD EPYC, Intel Xeon).", "r²SCAN+rVV10 single point on a slab in our DFT code, with a search for lower electronic states, 2 runs (64 to 67 atoms): 241 to 852 s each on 16 vCPUs (AMD EPYC, Intel Xeon).", "optB88-vdW single point on a slab in our DFT code, with a search for lower electronic states, 2 runs (64 to 67 atoms): 277 to 402 s each on 16 vCPUs (Intel Xeon).", "RPBE single point on a slab in our DFT code, with a search for lower electronic states, 2 runs (64 to 67 atoms): 124 to 489 s each on 16 vCPUs (AMD EPYC, Intel Xeon).", "searches for saddles and their ends with a learned potential, and not DFT (67 atoms): 11 s on one shared H100.", "rev-vdW-DF2 force constants of an adsorbate by finite differences in our DFT code (67 atoms): 568 s on 16 vCPUs (Intel Xeon)."]}